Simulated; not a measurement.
{"molecule": "BH2(NMe2)", "what": "How (dimethylamino)borane ionises, takes up an electron and breaks into ions, in the gas", "formula": "C2H8BN", "ligands": {"NMe2": "dimethylamido"}, "about": "Each species is calculated as one molecule in vacuum, in its lowest form found. Molecules are chosen to fill series, and some have never been made.", "series": ["The ions of MH2(NMe2), in the gas", "The ions of B(NMe2)X2, in the gas", "The ions of BH2X, in the gas", "The ions of BHₙ(NMe2), in the gas", "The ions of BH₃₋ₙ(NMe2)ₙ, in the gas", "Ions by the loss of H from MH2(NMe2), in the gas", "Ions by the loss of X from B(NMe2)X2, in the gas", "Ions by the loss of H from BH2X, in the gas", "Ions by the loss of H from BH₃₋ₙ(NMe2)ₙ, in the gas", "Ions by the loss of NMe2 from MH2(NMe2), in the gas", "Ions by the loss of NMe2 from B(NMe2)X2, in the gas", "Ions by the loss of X from BH2X, in the gas", "Ions by the loss of NMe2 from BHₙ(NMe2), in the gas", "Ions by the loss of NMe2 from BH₃₋ₙ(NMe2)ₙ, in the gas"], "method": {"program": "PySCF 2.15.1, with density fitting. Our own code converges most of its orbitals, by direct minimisation, moves the atoms, and does some of its sums in a faster order.", "structures": "Relaxed in ωB97X-D3(BJ) and def2-TZVP (def2-SVP on C and H past 12 atoms), with core potentials beyond Kr, and with diffuse s and p functions for an anion. Differences of its forces gave the harmonic vibrations. Hirshfeld's charges and spins rest on spherical, spin-restricted Hartree–Fock atoms in their ground configurations, with fractional fillings.", "search": "A neutral's shapes, conformers and spins were searched with the learned potential OrbMol-v2, and then with DFT. Each ion was relaxed in its likely spins, first in def2-SVP, from the neutral's structure, from forms that the potential proposed and, with up to 8 atoms, from stretched and bent ones. NMe2⁺ also started with a hydrogen moved on to the radical's N, O or S. An ion is given in the lowest form that any start reached, even if its bonds changed. Other isomers weren't searched for, and may lie lower.", "energies": "Differences of single points on those structures, with all electrons and scalar relativity (X2C), in x2c-TZVPPall with diffuse s, p and d functions (on H, x2c-TZVPall with a diffuse s). Each electronic state is the lowest found in ωB97X-D3(BJ), and the other methods start from it. Open shells are unrestricted, and so is a singlet where that was found to lower it. The main method is ωB97M-V, whose VV10 term is added after convergence, and B2GP-PLYP is a double hybrid. Each species has the spin that is lowest in ωB97M-V, unless all three other functionals put another lower. PBE0, and r²SCAN more so, tend to spread a hole or an extra electron too widely, which makes such ions too stable. An anion counts only if it holds its electron, in ωB97M-V and at its own structure, since the energy of one that doesn't depends on the basis.", "CCSD(T)": "On BHandHLYP's determinant of the same state, in x2c-QZVPPall with diffuse s to f functions (on H, x2c-TZVPPall with diffuse s and p). The empty orbitals are cut to the natural ones with fillings over about 10⁻⁴, and MP2 adds the rest. The valence is correlated, with the outer core of groups 1 to 12 and the filled d shell of groups 13 and 14. It isn't extrapolated to a complete basis.", "shared_terms": "Every method's value includes the same spin–orbit shift, from two-component X2C with Boettger's screening, in a split-valence basis, with 30% exact and 70% non-collinear Slater exchange, whose spin part is scaled where a transition metal's spin would otherwise change. In tests that scaling itself lowered a state by up to 0.14 eV (2% of an ionisation energy), and which states had it isn't recorded. The shift can also miss much of a degenerate level's lowering, which matters most in small radicals of heavy metals. Adiabatic values and thresholds are for 0 K, with the same unscaled zero-point energies. Vertical ones have none. An affinity is positive where the anion lies below the neutral.", "neutrals_whose_search_was_refined_in_PBE0-D3(BJ)_in_dft": ["BH2(NMe2)", "BH(NMe2)", "BH2", "NMe2"]}, "checks_against_measurements": ["On 58 measured vertical ionisation energies of main-group molecules (all closed-shell, and mostly halides, hydrides and organics), ωB97M-V is off by a mean of 0.14 eV (1.3%), which passes the limit of 3% that was set beforehand, as do its trends. Its mean signed error is -0.7%, and its largest is 0.64 eV. Its differences between related molecules are 8% off, and 123 of the 123 that are clearly not zero have the right sign. The other methods' mean errors are PBE0-D3(BJ) 2.6% on 58, r²SCAN-D4 3.9% on 58, B2GP-PLYP-D3(BJ) 1.5% on 58, CCSD(T) 0.8% on 57.", "On 34 measured adiabatic ionisation energies of main-group molecules (mostly small hydrides, halides and alkyls, and none of Ga, In, Sn or Zn), ωB97M-V is off by a mean of 0.16 eV (1.6%), which passes the limit of 3% that was set beforehand, as do its trends. It had no case like this one, so this counts as unchecked.", "On 16 measured thresholds of dissociative ionisation (of halomethanes, three hydrides and three carbonyls), ωB97M-V is off by a mean of 0.25 eV (2.1%), which passes the limit of 3% that was set beforehand, as do its trends. It had no case like this one, so this counts as unchecked.", "Vertical affinities and the other thresholds have no check of their own."], "check_of_the_search": "120 of these molecules, of up to 25 atoms, were drawn at random and calculated again from other starts, with twice the search. Of 63 main-group ones, 59 kept their ionisation energies and adiabatic affinity within 0.05 eV (about 0.5% of an ionisation energy), and in 1 a value changed by over 0.2 eV or only one search found the ion. Of 57 with a transition metal, 54 kept their ionisation energies and adiabatic affinity within 0.05 eV (about 0.5% of an ionisation energy), and in none a value changed by over 0.2 eV or only one search found the ion.", "check_in_a_second_code": "Psi4 1.11 repeated ωB97M-V's single points for 56 small molecules drawn at random, from its own first guess and with no search for the electronic state. Of 99 adiabatic ionisation energies and affinities, 88 agree within 0.02 eV (about 0.2% of an ionisation energy, or 1% of an affinity), and 9 differ by over 0.1 eV. In 8 of those Psi4's total energies are the higher, as they would be if it stopped in a higher state. The median difference is 0.3 meV. ", "doubts": ["Some of these results are doubtful; see the notes after them."], "ionisation": {"vertical_ionisation_energy": {"eV": {"ωB97M-V": 9.62, "PBE0-D3(BJ)": 9.5, "r²SCAN-D4": 9.42, "B2GP-PLYP-D3(BJ)": 9.63, "CCSD(T)": 9.75}, "agreement": "They agree on its sign, and span 0.33 eV (3% of ωB97M-V's).", "of_which_eV": {"spin–orbit": 0.0}}, "adiabatic_ionisation_energy": {"eV": {"ωB97M-V": 9.16, "PBE0-D3(BJ)": 9.03, "r²SCAN-D4": 8.93, "B2GP-PLYP-D3(BJ)": 9.16, "CCSD(T)": 9.28}, "agreement": "They agree on its sign, and span 0.35 eV (4% of ωB97M-V's).", "of_which_eV": {"zero-point": -0.1, "spin–orbit": 0.0}}, "the_ion's_relaxation_from_the_neutral's_structure_in_ωB97M-V_eV": -0.36, "the_orbital_that_is_emptied_in_ωB97M-V": {"percent_on": {"N 2p": 60, "H 1s": 18, "B 2p": 14, "C 2p": 6}, "rms_radius_Å": 1.5, "without_that_electron_it_is_a": "doublet"}}, "attachment": {"notes": ["At the neutral's structure, BH2(NMe2)⁻ isn't bound in these calculations, so no vertical affinity is given.", "No form of BH2(NMe2)⁻ was found that holds its electron and lies less than 1 eV above BH2(NMe2), in ωB97X-D3(BJ) and without zero-point energy."]}, "breaking": {"a_threshold_is": "The least energy that an electron has to bring, for two parts at rest in their lowest forms. An ion can appear later than that, since no barrier or rate of breaking is calculated, and attachment happens only at the molecule's resonances, which aren't calculated either. A negative threshold means that the step gives out energy. To break a bond into neutrals or an ion pair, an electron usually has to excite the molecule first, which can take several eV more than the energy given. Only the breaks that are listed were calculated, and another, such as one within a ligand or the loss of H2 or HX, may need less.", "breaks": [{"parts": [{"species": "BH(NMe2)", "name": "(dimethylamido)hydridoboron", "spins": {"BH(NMe2)": "doublet", "BH(NMe2)⁺": "singlet", "BH(NMe2)⁻": "singlet"}, "in_ωB97M-V_eV": {"adiabatic ionisation energy": 6.24, "adiabatic electron affinity": -0.04}}, {"species": "H", "name": "hydrogen atom", "spins": {"H": "doublet", "H⁺": "singlet", "H⁻": "singlet"}, "in_ωB97M-V_eV": {"adiabatic ionisation energy": 13.45, "adiabatic electron affinity": 0.76}}], "thresholds": [{"bond dissociation energy at 0 K": "BH2(NMe2) → BH(NMe2) + H", "eV": {"ωB97M-V": 4.58, "PBE0-D3(BJ)": 4.34, "r²SCAN-D4": 4.3, "B2GP-PLYP-D3(BJ)": 4.46, "CCSD(T)": 4.53}, "agreement": "They agree on its sign, and span 0.28 eV (6% of ωB97M-V's).", "of_which_eV": {"zero-point": -0.3, "spin–orbit": 0.0}}, {"dissociative ionisation": "e⁻ + BH2(NMe2) → BH(NMe2)⁺ + H + 2 e⁻", "eV": {"ωB97M-V": 10.83, "PBE0-D3(BJ)": 10.83, "r²SCAN-D4": 10.85, "B2GP-PLYP-D3(BJ)": 10.76, "CCSD(T)": 10.9}, "agreement": "They agree on its sign, and span 0.14 eV (1% of ωB97M-V's).", "of_which_eV": {"zero-point": -0.29, "spin–orbit": 0.0}, "dissociation_energy_of_BH2(NMe2)⁺_into_these_in_ωB97M-V_eV": 1.66}, {"dissociative ionisation": "e⁻ + BH2(NMe2) → BH(NMe2) + H⁺ + 2 e⁻", "eV": {"ωB97M-V": 18.03, "PBE0-D3(BJ)": 17.98, "r²SCAN-D4": 17.9, "B2GP-PLYP-D3(BJ)": 18.03, "CCSD(T)": 18.13}, "agreement": "They agree on its sign, and span 0.23 eV (1% of ωB97M-V's).", "of_which_eV": {"zero-point": -0.3, "spin–orbit": 0.0}, "dissociation_energy_of_BH2(NMe2)⁺_into_these_in_ωB97M-V_eV": 8.87}, {"dissociative attachment": "e⁻ + BH2(NMe2) → BH(NMe2)⁻ + H", "eV": {"ωB97M-V": 4.62, "PBE0-D3(BJ)": 4.56, "r²SCAN-D4": 4.55, "B2GP-PLYP-D3(BJ)": 4.67, "CCSD(T)": 4.57}, "agreement": "They agree on its sign, and span 0.12 eV (3% of ωB97M-V's).", "of_which_eV": {"zero-point": -0.37, "spin–orbit": 0.0}}, {"dissociative attachment": "e⁻ + BH2(NMe2) → BH(NMe2) + H⁻", "eV": {"ωB97M-V": 3.82, "PBE0-D3(BJ)": 3.76, "r²SCAN-D4": 3.62, "B2GP-PLYP-D3(BJ)": 3.95, "CCSD(T)": 3.81}, "agreement": "They agree on its sign, and span 0.33 eV (9% of ωB97M-V's).", "of_which_eV": {"zero-point": -0.3, "spin–orbit": 0.0}}, {"ion pair": "e⁻ + BH2(NMe2) → BH(NMe2)⁺ + H⁻ + e⁻", "eV": {"ωB97M-V": 10.06, "PBE0-D3(BJ)": 10.25, "r²SCAN-D4": 10.18, "B2GP-PLYP-D3(BJ)": 10.26, "CCSD(T)": 10.18}, "agreement": "They agree on its sign, and span 0.20 eV (2% of ωB97M-V's).", "of_which_eV": {"zero-point": -0.29, "spin–orbit": 0.0}}]}, {"parts": [{"species": "BH2", "name": "boron dihydride", "spins": {"BH2": "doublet", "BH2⁺": "singlet", "BH2⁻": "triplet"}, "in_ωB97M-V_eV": {"adiabatic ionisation energy": 8.16, "adiabatic electron affinity": 0.27}}, {"species": "NMe2", "name": "dimethylaminyl radical", "spins": {"NMe2": "doublet", "NMe2⁺": "singlet", "NMe2⁻": "singlet"}, "in_ωB97M-V_eV": {"adiabatic ionisation energy, to NMe2⁺ (rearranged)": 5.76, "adiabatic electron affinity": 0.47}, "notes": ["NMe2⁺ has 1 stretched or broken C–H bond (1.97 Å) and 1 new N–H contact at a bonding distance (1.02 Å).", "In the search's def2-SVP, the lowest form with the neutral's bonds is a triplet 3.2 eV higher, which may not be a minimum."]}], "thresholds": [{"bond dissociation energy at 0 K": "BH2(NMe2) → BH2 + NMe2", "eV": {"ωB97M-V": 5.69, "PBE0-D3(BJ)": 5.51, "r²SCAN-D4": 5.32, "B2GP-PLYP-D3(BJ)": 5.6, "CCSD(T)": 5.68}, "agreement": "They agree on its sign, and span 0.37 eV (7% of ωB97M-V's).", "of_which_eV": {"zero-point": -0.36, "spin–orbit": 0.0}}, {"dissociative ionisation": "e⁻ + BH2(NMe2) → BH2⁺ + NMe2 + 2 e⁻", "eV": {"ωB97M-V": 13.85, "PBE0-D3(BJ)": 13.94, "r²SCAN-D4": 13.87, "B2GP-PLYP-D3(BJ)": 13.81, "CCSD(T)": 13.89}, "agreement": "They agree on its sign, and span 0.13 eV (1% of ωB97M-V's).", "of_which_eV": {"zero-point": -0.28, "spin–orbit": 0.0}, "dissociation_energy_of_BH2(NMe2)⁺_into_these_in_ωB97M-V_eV": 4.69}, {"dissociative ionisation": "e⁻ + BH2(NMe2) → BH2 + NMe2⁺ (rearranged) + 2 e⁻", "eV": {"ωB97M-V": 11.45, "PBE0-D3(BJ)": 11.4, "r²SCAN-D4": 11.31, "B2GP-PLYP-D3(BJ)": 11.33, "CCSD(T)": 11.41}, "agreement": "They agree on its sign, and span 0.14 eV (1% of ωB97M-V's).", "of_which_eV": {"zero-point": -0.21, "spin–orbit": 0.0}, "dissociation_energy_of_BH2(NMe2)⁺_into_these_in_ωB97M-V_eV": 2.29}, {"dissociative attachment": "e⁻ + BH2(NMe2) → BH2⁻ + NMe2", "eV": {"ωB97M-V": 5.43, "PBE0-D3(BJ)": 5.11, "r²SCAN-D4": 4.84, "B2GP-PLYP-D3(BJ)": 5.46, "CCSD(T)": 5.42}, "agreement": "They agree on its sign, and span 0.62 eV (11% of ωB97M-V's).", "of_which_eV": {"zero-point": -0.38, "spin–orbit": 0.0}}, {"dissociative attachment": "e⁻ + BH2(NMe2) → BH2 + NMe2⁻", "eV": {"ωB97M-V": 5.23, "PBE0-D3(BJ)": 5.12, "r²SCAN-D4": 4.92, "B2GP-PLYP-D3(BJ)": 5.14, "CCSD(T)": 5.17}, "agreement": "They agree on its sign, and span 0.31 eV (6% of ωB97M-V's).", "of_which_eV": {"zero-point": -0.44, "spin–orbit": 0.0}}, {"ion pair": "e⁻ + BH2(NMe2) → BH2⁻ + NMe2⁺ (rearranged) + e⁻", "eV": {"ωB97M-V": 11.18, "PBE0-D3(BJ)": 11.0, "r²SCAN-D4": 10.83, "B2GP-PLYP-D3(BJ)": 11.19, "CCSD(T)": 11.15}, "agreement": "They agree on its sign, and span 0.36 eV (3% of ωB97M-V's).", "of_which_eV": {"zero-point": -0.23, "spin–orbit": 0.0}}]}], "notes": ["In ωB97M-V the lowest dissociative ionisation here is e⁻ + BH2(NMe2) → BH(NMe2)⁺ + H + 2 e⁻, at 10.83 eV. It's the lowest in the other methods too.", "In ωB97M-V the lowest dissociative attachment here is e⁻ + BH2(NMe2) → BH(NMe2) + H⁻, at 3.82 eV. It's the lowest in the other methods too."]}, "structures": [{"species": "BH2(NMe2)", "spin": "singlet", "in_ωB97X-D3(BJ)": {"parts": [{"part": "B", "count": 1, "Hirshfeld_charge_e": 0.11}, {"part": "H", "count": 2, "distances_Å": {"B–H": 1.199}, "Hirshfeld_charge_e": -0.07}, {"part": "NMe2", "count": 1, "distances_Å": {"B–N": 1.388}, "Hirshfeld_charge_e": 0.02}], "angles_degrees": {"H–B–H": [122], "H–B–N": [119]}, "zero_point_energy_eV": 2.872, "atoms_Å": "B 0.000 0.000 0.000; H -0.902 -0.789 0.024; H 0.241 0.659 -0.972; C 0.585 -0.593 2.360; N 0.790 0.155 1.131; C 1.907 1.081 1.208; H -0.262 -1.268 2.244; H 0.385 0.085 3.198; H 1.476 -1.181 2.610; H 2.012 1.611 0.262; H 1.749 1.813 2.009; H 2.840 0.547 1.421"}}, {"species": "BH2(NMe2)⁺", "spin": "doublet", "⟨S²⟩_in_ωB97M-V": 0.76, "starts_relaxed": {"by the learned potential": 22, "by DFT": 2}, "in_ωB97X-D3(BJ)": {"parts": [{"part": "B", "count": 1, "Hirshfeld_charge_e": 0.32, "Hirshfeld_spin": 0.07}, {"part": "H", "count": 2, "distances_Å": {"B–H": 1.188}, "Hirshfeld_charge_e": 0.0, "Hirshfeld_spin": 0.03}, {"part": "NMe2", "count": 1, "distances_Å": {"B–N": 1.484}, "Hirshfeld_charge_e": 0.67, "Hirshfeld_spin": 0.87}], "angles_degrees": {"H–B–H": [127], "H–B–N": [117]}, "zero_point_energy_eV": 2.773, "atoms_Å": "B 0.000 0.000 0.000; H -1.165 -0.142 0.179; H 0.558 0.023 -1.048; C 0.611 -0.635 2.389; N 0.844 0.165 1.209; C 1.919 1.130 1.237; H 0.040 -1.531 2.145; H 0.016 -0.021 3.083; H 1.559 -0.879 2.871; H 1.792 1.876 0.453; H 1.984 1.590 2.225; H 2.854 0.580 1.049"}}], "notes_on_the_results": {"doubts": ["The singlet of BH2⁻ lies too close to its triplet to be sure of its spin."]}, "run_times": ["ωB97X-D3(BJ) relaxations of a neutral species, with its vibrations, and its single points in four functionals and with spin–orbit coupling, and its ions at that structure, its Hartree–Fock orbitals and its dipole in small fields, in PySCF, 5 runs (1 to 12 atoms): 6 to 838 s each on 4 vCPUs (AMD EPYC, Intel Xeon).", "CCSD(T) in a quadruple-zeta basis, in PySCF, 5 runs (11 to 12 atoms): 31 to 329 s each on 8 vCPUs (AMD EPYC).", "search over the ions' shapes, conformers and spins, with the learned potential OrbMol-v2, 4 runs (3 to 12 atoms): 17 to 78 s each on 4 vCPUs (AMD EPYC).", "ωB97X-D3(BJ) relaxations of a cation, with its vibrations, and its single points in four functionals and with spin–orbit coupling, in PySCF, 5 runs (1 to 12 atoms): 4 to 317 s each on 4 vCPUs (AMD EPYC, Intel Xeon).", "ωB97X-D3(BJ) relaxations of an anion, in PySCF (12 atoms): 84 s on 4 vCPUs (AMD EPYC).", "ωB97X-D3(BJ) relaxations of an anion, with its vibrations, and its single points in four functionals and with spin–orbit coupling, in PySCF, 4 runs (1 to 11 atoms): 4 to 689 s each on 4 vCPUs (AMD EPYC).", "CCSD(T) in a quadruple-zeta basis, in PySCF, 9 runs (1 to 9 atoms): 4 to 250 s each on 4 vCPUs (AMD EPYC, Intel Xeon)."]}